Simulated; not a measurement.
{"formula": "C4H4B2N20", "space_group": "P-1", "property": "electric field gradients and quadrupole couplings", "method": {"name": "r²SCAN+rVV10", "program": "dft", "known_error": "In our tests on 74 crystals, 83 quadrupole couplings of various elements lay typically 10% from the measured ones, and within 25% four times in five, though small ones can be far off."}, "notes": ["The gradients are for atoms at rest. Vzz is the tensor's principal value of largest size. A coupling is the size of eQVzz/h, for the isotope's tabulated quadrupole moment Q (Stone, IAEA, INDC(NDS)-0833, 2021). A site's number counts its element's sites in the structure's order.", "Our tests had no ²H, and no ¹⁴N in a molecule. Where water or a CH₃, NH₃ or NH₄ group turns, a measured coupling is an average, and can be far smaller.", "The remaining notes are on the crystal's structure and ground state.", "In a crystal of molecules, the gap in r²SCAN+rVV10 was typically 35 to 45% narrower than by G₀W₀ in our tests."], "caution": "Some of these results are doubtful; see the notes after them.", "values": {"sites": {"C1": {"Vzz_1e21_V_per_m2": -3.3, "asymmetry": 0.94}, "C2": {"Vzz_1e21_V_per_m2": -3.68, "asymmetry": 0.86}, "H1": {"Vzz_1e21_V_per_m2": 2.74, "asymmetry": 0.09, "isotope": "2H", "quadrupole_coupling_size_MHz": 0.189, "highest_NQR_line_MHz": 0.146}, "H2": {"Vzz_1e21_V_per_m2": 2.69, "asymmetry": 0.07, "isotope": "2H", "quadrupole_coupling_size_MHz": 0.186, "highest_NQR_line_MHz": 0.143}, "B": {"Vzz_1e21_V_per_m2": 0.65, "asymmetry": 0.22, "Vzz_axis": "towards a neighbouring N", "isotope": "11B", "quadrupole_coupling_size_MHz": 0.634, "highest_NQR_line_MHz": 0.319}, "N1": {"Vzz_1e21_V_per_m2": 2.68, "asymmetry": 0.56, "isotope": "14N", "quadrupole_coupling_size_MHz": 1.33, "highest_NQR_line_MHz": 1.18}, "N2": {"Vzz_1e21_V_per_m2": -4.39, "asymmetry": 0.29, "isotope": "14N", "quadrupole_coupling_size_MHz": 2.17, "highest_NQR_line_MHz": 1.78}, "N3": {"Vzz_1e21_V_per_m2": -1.23, "asymmetry": 0.89, "isotope": "14N", "quadrupole_coupling_size_MHz": 0.609, "highest_NQR_line_MHz": 0.593}, "N4": {"Vzz_1e21_V_per_m2": 2.83, "asymmetry": 0.5, "isotope": "14N", "quadrupole_coupling_size_MHz": 1.4, "highest_NQR_line_MHz": 1.22}, "N5": {"Vzz_1e21_V_per_m2": 8.91, "asymmetry": 0.18, "isotope": "14N", "quadrupole_coupling_size_MHz": 4.41, "highest_NQR_line_MHz": 3.51}, "N6": {"Vzz_1e21_V_per_m2": -1.19, "asymmetry": 0.7, "isotope": "14N", "quadrupole_coupling_size_MHz": 0.59, "highest_NQR_line_MHz": 0.546}, "N7": {"Vzz_1e21_V_per_m2": 2.99, "asymmetry": 0.49, "isotope": "14N", "quadrupole_coupling_size_MHz": 1.48, "highest_NQR_line_MHz": 1.29}, "N8": {"Vzz_1e21_V_per_m2": -1.29, "asymmetry": 0.58, "isotope": "14N", "quadrupole_coupling_size_MHz": 0.636, "highest_NQR_line_MHz": 0.569}, "N9": {"Vzz_1e21_V_per_m2": 9.08, "asymmetry": 0.1, "isotope": "14N", "quadrupole_coupling_size_MHz": 4.49, "highest_NQR_line_MHz": 3.47}, "N10": {"Vzz_1e21_V_per_m2": 9.11, "asymmetry": 0.09, "isotope": "14N", "quadrupole_coupling_size_MHz": 4.5, "highest_NQR_line_MHz": 3.48}}}, "structure": {"cell": {"a": 6.69, "b": 7.056, "c": 8.08, "alpha": 65.34, "beta": 84.32, "gamma": 85.09}, "sites": [["C", "2i", 0.008, 0.4553, 0.1778], ["C", "2i", 0.1463, 0.417, 0.9193], ["H", "2i", 0.0165, 0.419, 0.3208], ["H", "2i", 0.2643, 0.3485, 0.8574], ["B", "2i", 0.3274, 0.2187, 0.2202], ["N", "2i", 0.1249, 0.7374, 0.3666], ["N", "2i", 0.1522, 0.3739, 0.0965], ["N", "2i", 0.1712, 0.8898, 0.3641], ["N", "2i", 0.1911, 0.8963, 0.9055], ["N", "2i", 0.2171, 0.045, 0.3774], ["N", "2i", 0.3611, 0.8711, 0.9027], ["N", "2i", 0.3871, 0.2986, 0.5986], ["N", "2i", 0.4058, 0.3166, 0.4518], ["N", "2i", 0.4368, 0.3453, 0.2926], ["N", "2i", 0.4582, 0.1509, 0.0902]], "relaxed_in": "r²SCAN+rVV10", "starting_structure": "a measured one from the Crystallography Open Database"}, "ground_state": {"method": "r²SCAN+rVV10", "program": "dft", "energy_above_hull_meV_per_atom": 525, "magnetic_order": "none"}, "notes_on_the_results": {"notes": ["By Löwdin's projections, B's p orbital along the axis of Vzz holds 0.61 electrons, and the two across it 0.65 each on average. These counts move charge from anions to cations, so they compare only between sites with like neighbours, and to about 0.03 electron. In our tests an imbalance of under 0.2 electron followed the gradient poorly.", "Where the asymmetry is near 1, Vzz's sign and axis say little.", "The remaining notes are on the crystal's structure and ground state.", "Its volume ends 5% smaller than in the measured structure from which it began. The calculation leaves out thermal and zero-point expansion."]}, "run_times": {"this_property": ["r²SCAN+rVV10 single point with electric field gradients (30 atoms, 120 k-points): 17 s on 16 vCPUs (AMD EPYC).", "r²SCAN+rVV10 single point (30 atoms, 120 k-points): 22 s on 16 vCPUs (AMD EPYC).", "Together these used 10 vCPU-minutes."]}}